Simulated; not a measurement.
{"formula": "Ac2SiCl2", "space_group": "P-3m1", "property": "band gap under pressure", "method": {"name": "r²SCAN+rVV10, from cells of slightly less and more volume with the shape and atoms relaxed, at 0 K", "program": "dft", "known_error": "In our tests of r²SCAN on nine mostly stiff crystals without moments, the gap's dE/d ln V was on average 1.0 eV from the measured one and its dE/dP 7 meV per GPa, though a soft crystal's error per GPa can be many times that."}, "notes": ["The slopes leave out spin–orbit coupling, which can change them."], "caution": "Some of these results are doubtful; see the notes after them.", "structure": {"cell": {"a": 4.705, "c": 8.183}, "sites": [["Ac", "2d", "1/3", "2/3", 0.2096], ["Si", "1a", 0, 0, 0], ["Cl", "2d", "1/3", "2/3", 0.6167]], "relaxed_in": "r²SCAN+rVV10", "starting_structure": "a calculated one from the Alexandria database"}, "values": {"gap_slope_with_pressure_meV_per_GPa": -9.8, "gap_slope_with_log_volume_eV": 0.49, "least_direct_gap_slope_with_log_volume_eV": 0.87, "hydrostatic_bulk_modulus_GPa": 49.9}, "ground_state": {"method": "r²SCAN+rVV10", "program": "dft", "energy_above_hull_meV_per_atom": 0, "band_gap_eV": 0.78, "band_gap_with_spin_orbit_eV": 0.71, "magnetic_order": "none"}, "notes_on_the_results": {"notes": ["With 2% less and more volume (steps of 0.02 in ln V), and the shape and atoms relaxed, the pressure changes by +1.06 and −0.94 GPa, which is a bulk modulus of 49.9 GPa. Each 1% of volume changes a by 0.24% and c by 0.53%.", "The r²SCAN+rVV10 gap changes by −9 meV when squeezed and by +11 meV when stretched, so dE/d ln V is 0.49 eV and dE/dP is −9.8 meV per GPa.", "The least direct gap changes by −17 meV when squeezed and by +18 meV when stretched, so its dE/d ln V is 0.87 eV and its dE/dP is −17.4 meV per GPa.", "A slope of under 1 eV in the volume is within the method's error, so even its sign is unsure.", "The remaining notes are on the crystal's structure and ground state.", "The crystal's strongest bonds, judged by their lengths, formed layers before its relaxation, and now form a three-dimensional network.", "At its size, the gap in r²SCAN+rVV10 is typically 20 to 40% too narrow, by our tests, and can be under half the real one."]}, "run_times": {"this_property": ["r²SCAN+rVV10 relaxation in a fixed cell, 4 runs (5 atoms, 288 k-points): from 30 s (3 steps) to 82 s (4 steps) on 4 vCPUs (Intel Xeon), summing to 4.1 min.", "r²SCAN+rVV10 relaxation in a fixed cell, 3 runs (5 atoms, 288 k-points, 3 steps): 17 to 22 s each on 16 vCPUs (Intel Xeon), summing to 57 s.", "r²SCAN+rVV10 single point with band energies, 3 runs (5 atoms, 196 k-points, bands at 26 k-points): 13 to 20 s each on 4 vCPUs (Intel Xeon), summing to 46 s.", "Together these used 35 vCPU-minutes."]}}